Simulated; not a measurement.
{"subject": "Segregation of Ru in place of Al to the coincidence interface of Al3Sc(111) with N-terminated WC-type TaN(0001)", "series": ["Guests in place of Al at the coincidence interface of Al3Sc(111) with N-terminated WC-type TaN(0001), in which the guest changes", "Ru in place of Al at the interfaces of Al3Sc (L12), in which the other material or the faces that meet changes"], "method": "Plane-wave PAW r²SCAN, at a cutoff of 510 eV, with no spin–orbit coupling, zero-point energy or entropy. The periodic cell has 156 sites and one guest for every 0.87 nm² of the interface, 10.0 Å from its images. Its size is fixed, and its second interface, whose atoms are held, is 13.1 Å away across the Al3Sc. The learned potential PET-MAD proposed forms at the interface from 24 starts. r²SCAN relaxed 2 of those forms, mostly the likeliest to be lowest. The perfect crystal, in a cell of 108 sites, was searched likewise. Throughout, the perfect crystal included, the guest replaces one Al atom. It may prefer another sort of site, which isn't compared here. A guest beside a vacancy wasn't tried, and a large one may lie lower there. Nor was it tried on the sites of the TaN or inside that, where it may lie lower. Relaxations ran to 0.015 eV/Å, looser than the program's default, on 4 k-points with a Gaussian smearing of 0.25 eV. Each energy is a single point on 28 k-points, at a smearing of 0.15 eV, with a search for lower electronic states, extrapolated to no smearing. In those the program solves a few k-points and interpolates to the rest, which isn't its default, and the search's trials take a coarser mesh. The other cells' meshes are about as dense. The other methods are such single points on r²SCAN's lowest structures, scaled to their own volume of Al3Sc: PBEsol (480 eV, lengths × 0.9961) and RPBE (480 eV, lengths × 1.0128). Neighbours are an element's atoms up to 1.25 times as far as its nearest. A Bader charge is left out where the program warned that the basins are ill-defined. A segregation energy is a form's energy less that of the guest's lowest form in the perfect crystal, so a negative one means that the interface binds it. Whether the guest would dissolve or precipitate isn't tested.", "known_errors": "In our tests on 6 cases at interfaces, twice the area moved the lowest segregation energy by 0.04 eV on average (8% of the mean size, and at most 0.11 eV), and the change in the work of separation by 0.07 eV on average (8% of the mean size, and at most 0.18 eV). Harder searches on other potentials found a form over 0.05 eV lower, in the bulk or at the interface, in none of 20 random cases, and on the faces in 4 of 20. None of those tests had a compound wire or SiO2. ", "lab_check": "Too few measurements could be compared to pass or fail our segregation energies at interfaces. Against the only one, a loosely measured enthalpy at Al's interface with Al₂O₃, r²SCAN bound the guest too weakly, by 57% of the measured size.", "clean_interface": {"method": "r²SCAN", "surface_cells_of_wire_and_partner": [1, 4], "angle_between_their_shortest_lattice_vectors_deg": 0.0, "wire_strain_percent": 0, "partner_principal_strains_percent": [-1.6, -1.6], "wire_thickness_A": 13.1, "partner_thickness_A": 9.9, "wire_atoms_in_a_full_layer": 12, "wire_atoms_added_at_the_interface": 0, "wires_outer_layers": [{"atoms": 12, "spacing_from_the_partners_first_layer_A": 1.2}], "pairs_across_the_interface": {"Al-N": {"shortest_A": 2.01, "within_2.3_A": {"pairs_per_nm2": 31.1, "mean_A": 2.02}}, "Al-Ta": {"shortest_A": 3.06, "within_3.49_A": {"pairs_per_nm2": 31.1, "mean_A": 3.08}}, "Sc-N": {"shortest_A": 2.17, "within_2.89_A": {"pairs_per_nm2": 10.4, "mean_A": 2.17}}, "Sc-Ta": {"shortest_A": 3.2, "within_4.08_A": {"pairs_per_nm2": 10.4, "mean_A": 3.2}}}, "work_of_separation_J_m2": 5.52, "work_of_parting_one_layer_within_the_wire_J_m2": 2.63, "found_by": "learned potentials' searches over translations and the number of the wire's formula units, with the lowest forms relaxed in r²SCAN. The orientation and termination were chosen, and the interface was kept sharp."}, "in_the_perfect_crystal": [{"form": "in place of Al", "r²SCAN": {"site_without_the_guest": {"neighbours": "4 Sc at a mean 2.89 Å and 8 Al at a mean 2.89 Å", "Voronoi_volume_A3": 17.1}, "guest_to_neighbours_A": {"Al": [2.76, 2.76, 2.76, 2.76, 2.76, 2.76, 2.76, 2.76], "Sc": [2.93, 2.93, 2.93, 2.93]}, "guest_Voronoi_volume_A3": 15.7, "largest_move_of_the_host_A": 0.13, "guest_Bader_charge_e": -2.48}}], "at_the_interface": [{"form": "in place of Al, 3.0 Å from the plane (the roomiest site)", "such_places_per_nm2": 10.37, "r²SCAN": {"site_without_the_guest": {"neighbours": "4 Sc at a mean 2.87 Å, 8 Al at a mean 2.91 Å and 3 N at a mean 3.94 Å", "Voronoi_volume_A3": 17.2}, "guest_to_neighbours_A": {"Sc": [2.73, 2.93, 2.93, 2.99], "Al": [2.74, 2.74, 2.79, 2.79, 2.79, 2.8, 2.82, 2.82]}, "guest_Voronoi_volume_A3": 15.8, "largest_move_of_the_host_A": 0.16, "guest_Bader_charge_e": -2.51, "segregation_energy_eV": -0.22}}, {"form": "off its site, 1.8 Å from the plane, with one Al site (the tightest) left empty 2.0 Å away", "such_places_per_nm2": 10.37, "r²SCAN": {"site_without_the_guest": {"neighbours": "3 N at a mean 2.02 Å", "Voronoi_volume_A3": 12.8}, "guest_off_that_site_A": 2.01, "guest_to_neighbours_A": {"Al": [2.34, 2.34, 2.38, 2.39, 2.39], "N": [2.39]}, "guest_Voronoi_volume_A3": 14.6, "largest_move_of_the_host_A": 0.4, "segregation_energy_eV": 1.09}}], "lowest_form": {"segregation_energy_eV": {"r²SCAN": -0.22, "PBEsol": -0.22, "RPBE": -0.18}, "agreement": "The methods agree on the sign. In r²SCAN, PBEsol and RPBE the interface binds the guest. They span 0.04 eV, or 18% of the largest."}, "cohesion": {"method": "The cell is parted between its two materials by 13 Å of vacuum, with a dipole correction, and relaxed. The change in the work of separation is the guest's energy on the faces less that in its lowest form at the interface (Rice and Wang's measure), so a positive one strengthens it and a negative one embrittles it. This is ideal brittle parting, with no plasticity, and it matters only as far as the guest gathers there. r²SCAN relaxed 2 of the potential's forms on the faces. The two materials stay joined at the cell's second interface.", "lab_check": "This sort missed its lab check, of the sign of a guest's effect on adhesion. With the guest in the lowest form that counted on either face, r²SCAN (in some cases r²SCAN+rVV10) had the right sign in 12 of 13 cases where it lowers a measured adhesion, and in 6 of 11 where it raises one (3 of 11 before we found values on oxides' faces unsound, and stopped counting them). With the guest kept on the wire's face those were 9 of 13 and 9 of 11. Most of the measurements are loose, and a bare face can be far more reactive than a real one.", "doubts": ["Some of these results are doubtful; see the notes after them."], "with_the_guest_on_the_face_of_the_wire": {"form": "in place of Al, 2.5 Å beneath the outermost plane of the face of Al3Sc", "r²SCAN": {"site_without_the_guest": {"neighbours": "8 Al at a mean 2.92 Å and 4 Sc at a mean 2.89 Å", "Voronoi_volume_A3": 17.3}, "guest_to_neighbours_A": {"Al": [2.77, 2.78, 2.78, 2.78, 2.79, 2.79, 2.85, 2.85], "Sc": [2.81, 2.91, 2.91, 2.95]}, "guest_Voronoi_volume_A3": 16.0, "largest_move_of_the_host_A": 0.16, "guest_Bader_charge_e": -2.28, "change_in_work_function_eV": -0.07, "segregation_energy_eV": 0.42}, "change_in_work_of_separation_eV_per_guest": {"r²SCAN": 0.64, "PBEsol": 0.64, "RPBE": 0.66}, "at_this_coverage": {"r²SCAN": {"J_m2": 0.12, "percent_of_the_clean_work": 2.1}}, "agreement": "The methods agree on the sign. In r²SCAN, PBEsol and RPBE it raises the work of this parting, which may not be the easiest. They span 0.02 eV, or 3% of the largest."}, "with_the_guest_on_the_face_of_the_other_material": "No form there counted, so there's no value, though that parting may be the easier one.", "notes_on_the_results": {"doubts": ["The clean Al3Sc parts more easily within itself, so this isn't where the joint would break, and its own atoms may also gain by staying on the other face.", "So its faces are metastable, and the value of a guest that disturbs them is unsure by up to about 1.4 eV."]}}, "structure": {"about": "The lowest form at the interface, relaxed in r²SCAN, in Å, from the guest outwards. The interface is normal to z.", "cell": [[8.669, 5.005, 0.0], [-8.669, 5.005, 0.0], [-2.89, 1.668, 22.965]], "atoms": "Ru 0.00 0.00 0.00; Sc -1.41 0.82 2.19; Al 1.38 -2.37 -0.04; Al 2.74 -0.01 -0.04; Al -0.02 -1.64 2.26; Al 1.41 0.84 2.26; Al -2.79 0.01 -0.08; Al -1.40 2.42 -0.08; Al -0.01 1.59 -2.33; Al -1.38 -0.79 -2.33; Sc -1.47 -2.53 -0.07; Sc 1.46 2.54 -0.07; Sc 1.48 -0.85 -2.46; N 1.46 -0.84 3.42; N -1.44 -0.88 3.51; N 0.04 1.69 3.51; Al -2.84 -1.70 2.34; Al 0.05 3.31 2.34; Al 2.95 -1.70 2.35; Al 2.89 1.67 -2.45; Al 0.00 -3.34 -2.45; Al -2.90 1.67 -2.45; N -0.02 -3.31 3.52; N 2.86 1.68 3.52; N -2.91 1.68 3.52; Ta 0.01 0.00 4.90; Sc 4.33 0.82 2.19; Al -1.43 -4.09 2.34; Al 2.83 3.29 2.34; Al -2.92 3.30 2.32; Al -4.31 0.88 2.33; Al -4.33 -2.47 -0.06; Sc 4.32 -2.49 -0.08; Sc -4.33 -0.83 -2.42; Al -2.87 -3.32 -2.46; Al 1.44 4.14 -2.46; Al 4.34 -0.84 -2.44; Al 2.90 -3.34 -2.44; Sc -1.44 0.83 -4.80; Al 1.45 0.84 -4.80; Al -0.01 -1.68 -4.80; N -4.33 -0.84 3.42; N -1.44 4.17 3.41; N -2.86 -3.33 3.53; N 1.45 4.14 3.53; N 4.35 -0.87 3.53; Ta -2.88 0.00 4.91; Ta -1.44 2.50 4.91; Ta 1.45 -2.51 4.91; Ta 2.90 0.00 4.91; Ta -1.43 -2.51 4.93; Ta 1.45 2.50 4.93; Al -5.73 -0.01 -0.06; Al 5.81 -0.03 -0.07; Al 0.01 3.32 -4.80; Al -2.87 -1.67 -4.81; Al 2.91 -1.68 -4.82; Al -4.33 0.83 -4.81; Al -1.44 -4.17 -4.82; Sc 1.45 -4.18 -4.80; Al 2.89 3.33 -4.82; Sc 4.35 0.83 -4.80; N 1.45 -0.84 6.36; N -1.44 -0.83 6.37; N 0.00 1.66 6.37; N -5.74 1.68 3.52; Ta 4.34 2.50 4.91; Ta -4.33 2.50 4.93; Al -0.02 0.01 -7.15; N -2.88 1.66 6.37; N 0.01 -3.34 6.37; N 2.90 1.66 6.37; Ta -5.77 0.00 4.91; Sc -7.21 0.84 2.19; Ta 5.79 0.00 4.91; Sc 7.22 -0.84 -2.42; Al -2.87 0.01 -7.15; Al -1.44 2.47 -7.15; Al 5.78 -1.68 -4.81; Al 2.92 0.01 -7.15; Al 1.45 -2.54 -7.15; N -4.33 -0.84 6.36; N -1.44 4.17 6.36; N 4.34 -0.83 6.37; Sc 1.45 2.49 -7.26; Sc -1.44 -2.50 -7.26; Ta 0.01 0.00 7.81; Ta -2.88 0.00 7.81; Ta -1.44 2.50 7.81; Ta 1.45 -2.51 7.81; Ta 2.90 0.00 7.81; Ta -1.44 -2.51 7.82; Ta 1.45 2.50 7.82; Al 8.65 -0.01 -0.06; Al 0.02 -5.00 -7.15; Al 4.34 2.48 -7.15; N -5.78 1.66 6.37; N 5.78 1.66 6.37; Sc 4.34 -2.51 -7.26; Al 5.77 0.01 -7.15; Al -5.80 0.01 -7.15; Ta -4.33 -2.51 7.81; Ta 0.01 5.00 7.81; Ta -4.33 2.50 7.82; N 1.45 -0.84 9.26; N -1.44 -0.83 9.26; N 0.00 1.66 9.26; Sc 1.45 -0.84 -9.43; N -7.22 -0.83 6.37; Ta -5.77 0.00 7.82; Ta 5.79 0.00 7.82; Al -1.44 -0.87 -9.68; Al 0.03 1.68 -9.68; N -2.88 1.66 9.26; N 0.01 -3.34 9.26; N 2.90 1.66 9.26; Ta -8.66 0.00 4.91; Al 2.87 1.68 -9.68; Al -0.02 -3.32 -9.68; Al -2.91 1.68 -9.68; N -4.33 -0.84 9.26; N -1.44 4.17 9.26; N 4.34 -0.83 9.27; Sc -4.33 -0.84 -9.43; Al 1.45 4.13 -9.68; Al -2.85 -3.32 -9.68; Al 2.92 -3.32 -9.68; Al 4.34 -0.87 -9.68; Ta 0.00 0.00 10.72; N -0.04 0.02 -10.81; N -5.78 1.66 9.27; N 5.78 1.66 9.26; Ta -1.44 -2.51 10.71; Ta 1.45 2.50 10.71; Ta -1.44 2.49 10.72; Ta -2.88 0.00 10.72; Ta 1.45 -2.51 10.72; Ta 2.90 0.00 10.72; N -1.44 2.45 -10.81; N -2.84 0.02 -10.81; N 2.94 0.02 -10.81; N 1.45 -2.56 -10.81; N 1.45 2.50 -10.88; N -1.44 -2.51 -10.88; N -7.22 -0.83 9.26; Ta -4.33 2.50 10.71; Ta 4.34 2.49 10.72; N 4.34 2.45 -10.81; N 0.05 -4.98 -10.81; Sc 7.23 -0.84 -9.43; N 4.34 -2.51 -10.88; Ta -5.78 0.00 10.72; Ta 5.78 0.00 10.72; N 5.74 0.02 -10.81; N -5.82 0.02 -10.81; Ta -8.66 0.00 10.72"}, "run_times": ["relaxations with the learned potential PET-MAD, which propose the guest's sites, 3 runs (108 to 156 atoms): 52 to 139 s each on 16 vCPUs (AMD EPYC, Intel Xeon).", "r²SCAN relaxation, 10 runs (108 to 156 atoms): 79 to 667 s each on 8 vCPUs (AMD EPYC, AMD EPYC 9755).", "r²SCAN single point, with a search for lower electronic states, in the DFT code, 2 runs (108 atoms): 355 to 656 s each on 8 vCPUs (AMD EPYC, Intel Xeon).", "PBEsol stresses of the perfect crystal, for its lattice, in the DFT code (4 atoms): 5 s on 16 vCPUs (AMD EPYC).", "PBEsol single point, with a search for lower electronic states, in the DFT code, 2 runs (108 atoms): 121 to 137 s each on 8 vCPUs (AMD EPYC).", "RPBE stresses of the perfect crystal, for its lattice, in the DFT code (4 atoms): 5 s on 16 vCPUs (AMD EPYC).", "RPBE single point, with a search for lower electronic states, in the DFT code, 2 runs (108 atoms): 135 to 166 s each on 8 vCPUs (AMD EPYC).", "r²SCAN single point, with a search for lower electronic states, in the DFT code, 3 runs (156 atoms): 665 to 1,595 s each on 16 vCPUs (AMD EPYC, Intel Xeon).", "PBEsol single point, with a search for lower electronic states, in the DFT code (156 atoms): 446 s on 16 vCPUs (AMD EPYC).", "PBEsol single point, with a search for lower electronic states, in the DFT code, 2 runs (156 atoms): 28 to 46 s each on one H200.", "RPBE single point, with a search for lower electronic states, in the DFT code (156 atoms): 507 s on 16 vCPUs (AMD EPYC).", "RPBE single point, with a search for lower electronic states, in the DFT code, 2 runs (156 atoms): 23 to 92 s each on one H200.", "r²SCAN single point, with a search for lower electronic states, in the DFT code (156 atoms): 187 s on one H200.", "r²SCAN single point, with a search for lower electronic states, in the DFT code (156 atoms): 264 s on one H100.", "PBEsol single point, with a search for lower electronic states, in the DFT code (156 atoms): 54 s on one H100.", "RPBE single point, with a search for lower electronic states, in the DFT code (156 atoms): 110 s on one H100."]}